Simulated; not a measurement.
{"formula": "Cs2SnI6", "space_group": "Fm-3m", "property": "the electronic and static permittivities, Born charges and optical vibrations at Γ", "method": {"name": "the dielectric response, starting from the crystal as relaxed in HSEsol", "program": "our DFT code", "run_in": "HSEsol", "as_run": ["Our DFT code calculated the response to a field and the vibrations at Γ by perturbation theory in HSEsol, for the relaxed crystal. The force constants come from a coarser k-mesh than usual, and are corrected by the change that r²SCAN shows between the two."], "by_quantity": ["birefringence: HSEsol, of the electrons alone, at long wavelengths; in size", "refractive index: HSEsol, of the electrons alone, at long wavelengths"], "in_general": "Perturbation theory gives the electronic permittivity and, except in most magnets, the Born charges. Where it can't take the ground state's functional, another stands in. Harmonic vibrations give the ions' part. Against measurements, r²SCAN's electronic permittivity was typically 5% off (HSE06's 2%), at worst 31% high or 66% low, and the top frequency 3%. Across 120 crystals, r²SCAN's static permittivity was typically 4% off below 20, and 21% above. Our DFT code gives the electrons' response and force constants. A repeat uses VASP. Our own scripts take slopes where runs give only forces or Berry phases, impose symmetry and sum rules, find the modes, and apply Gonze and Lee's formulas."}, "notes": ["Our DFT code calculated the response to a field and the vibrations at Γ by perturbation theory in HSEsol, for the relaxed crystal. The force constants come from a coarser k-mesh than usual, and are corrected by the change that r²SCAN shows between the two."], "caution": "Some of these results are doubtful; see the notes after them.", "values": {"electronic_permittivity": 4.19, "static_permittivity": 8.2, "refractive_index": 2.047, "birefringence": 0, "lowest_optical_vibration_at_Γ_in_cm⁻¹": 12, "highest_vibration_at_Γ_without_the_longitudinal_shift_in_cm⁻¹": 169, "highest_vibration_at_Γ_with_the_longitudinal_shift_in_cm⁻¹": 184}, "structure": {"cell": {"a": 11.615}, "sites": [["Cs", "8c", 0.25, 0.25, 0.25], ["Sn", "4a", 0, 0, 0], ["I", "24e", 0.2446, 0, 0]], "relaxed_in": "HSEsol", "starting_structure": "a measured one from the Crystallography Open Database"}, "notes_on_the_results": {"notes": ["Electronic permittivity ε∞, with the ions held: 4.19. Well below the gap and above the vibrations, the mean gives a refractive index of 2.047.", "Born charges in e, as means over directions: Cs +1.38, Sn +3.74, I −1.08 (principal values −1.89, −0.68 and −0.68).", "Static permittivity, with the ions free and the cell held: 8.19. Of the 4.00 that the ions add to the mean, 3.09 comes from the vibration at 37 cm⁻¹ (kinetic energy 76% Cs and 19% I) and 0.78 from that at 169 cm⁻¹ (70% Sn and 30% I). The polar vibrations' mean frequency, weighted by what each adds and taken over inverse squares, is 42 cm⁻¹.", "Optical vibrations at Γ, without the longitudinal shift, in cm⁻¹: 12 (×3), 34 (×3), 37* (×3), 49 (×3), 72 (×3), 81* (×3), 96 (×2), 130, 169* (×3). Those marked * are infrared-active. The lowest one's kinetic energy is 100% I, and the highest one's 70% Sn and 30% I. With the field that a long polar wave brings, the highest frequency in any direction is 184 cm⁻¹.", "The lowest frequency is too near zero to tell whether the crystal would distort, since for such a vibration a real one under 20 cm⁻¹ can't be told from an imaginary one."], "on_the_method": {"caveats": ["The lowest frequency is too near zero to tell whether the crystal would distort, since for such a vibration a real one under 20 cm⁻¹ can't be told from an imaginary one."]}}, "run_times": {"this_calculation": ["Our DFT code, HSEsol DFPT Γ-point phonons with their ground state (9 atoms, 3×3×3 k-mesh): 4.4 min on 32 vCPUs (Intel Xeon).", "Our DFT code, r²SCAN DFPT Γ-point phonons with their ground state (9 atoms, 3×3×3 k-mesh): 44 s on 4 vCPUs (Intel Xeon).", "Our DFT code, r²SCAN DFPT Γ-point phonons with their ground state (9 atoms, 5×5×5 k-mesh): 44 s on 16 vCPUs (Intel Xeon).", "Our DFT code, HSEsol single point (9 atoms, 3×3×3 k-mesh): 19 s on 16 vCPUs (AMD EPYC).", "Our DFT code, HSEsol DFPT permittivity and Born charges with their ground state (9 atoms, 3×3×3 k-mesh, 6×6×6 k-mesh for the field's response in a reduced basis, 2×2×2 k-mesh for the exact exchange in that response): 7.0 min on 32 vCPUs (Intel Xeon).", "Together these used 6.4 vCPU-hours."]}}